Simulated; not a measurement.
{"formula": "Rb2CeSc2Se6", "space_group": "C2/m", "property": "band gap", "method": {"name": "HSE06, without phonons or spin–orbit coupling, but for the values that name the coupling", "program": "dft", "known_error": "In our three tests on gaps that end in an empty f level, HSE06 without spin–orbit coupling lay 0 to 1.1 eV above the measured optical gap."}, "notes": ["The change that spin–orbit coupling makes to the gap is from HSE06 made self-consistent with it.", "Coordinates of k are in the reciprocal axes of the conventional cell.", "The remaining notes are on the crystal's structure and ground state.", "r²SCAN leaves the 4f electron of trivalent Ce at the Fermi level, which can make an insulator a metal. A partly filled 4f shell has several states in r²SCAN, and a calculation can end in one that is up to 0.1 eV per atom above the lowest."], "caution": "The crystal's structure or ground state is in some doubt; see the notes after the results.", "structure": {"cell": {"a": 6.919, "b": 12.068, "c": 8.357, "beta": 105.78}, "sites": [["Rb", "4g", 0, 0.1641, 0], ["Ce", "2c", 0, 0, 0.5], ["Sc", "4h", 0, 0.333, 0.5], ["Se", "4i", 0.2856, 0, 0.311], ["Se", "8j", 0.2346, 0.1724, 0.6884]], "relaxed_in": "r²SCAN+rVV10", "starting_structure": "a calculated one from the Alexandria database"}, "values": {"band_gap_eV": 1.94, "gap_type": "indirect", "valence_top_at": "Γ", "conduction_bottom_at": "zone-boundary point k = (0.5, 0.5, −0.5)", "least_direct_gap_eV": 2.03, "least_direct_gap_at": "zone-boundary point k = (0, 0, 0.5)", "band_gap_with_spin_orbit_eV": 1.75, "conduction_bottom_with_spin_orbit_at": "zone-boundary point k = (0, 1, 0)", "least_direct_gap_with_spin_orbit_eV": 1.83}, "ground_state": {"method": "r²SCAN+rVV10", "program": "dft", "energy_above_hull_meV_per_atom": 21, "band_gap_eV": 1.05, "magnetic_order": "none"}, "notes_on_the_results": {"notes": ["The remaining notes are on the crystal's structure and ground state.", "Its Ce comes out tetravalent, with no moment, which is doubtful in a compound without N, O, F or Cl: in our tests Ce was trivalent in all 30 such compounds that had a gap and a measured structure, though most of their formulas ask for that. So the real crystal, if it exists, may have moments on Ce, and then a narrower gap or none, whatever the method's usual error."]}, "run_times": {"this_property": ["HSE06 single point with band energies, 2 runs (11 atoms): 70 s (12 k-points, bands at 4 k-points) and 3.3 min (48 k-points, bands at 3 k-points) on 16 vCPUs (AMD EPYC).", "r²SCAN+SOC single point with band energies (11 atoms, 3×3×3 k-mesh, with a search for the band edges over many further k-points): 12 s on 16 vCPUs (AMD EPYC).", "HSE06+SOC single point with band energies (11 atoms, 12 k-points, bands at 2 k-points): 9.2 min on 16 vCPUs (AMD EPYC).", "r²SCAN single point, 2 runs (11 atoms): 11 s (30 k-points) and 23 s (108 k-points) on 4 vCPUs.", "r²SCAN single point with band energies (11 atoms, 30 k-points, bands at 77 k-points): 10 s on 16 vCPUs (AMD EPYC).", "r²SCAN single point with band energies (11 atoms, 30 k-points, bands at 45 k-points): 21 s on 4 vCPUs (Intel Xeon).", "Together these used 3.8 vCPU-hours."]}}